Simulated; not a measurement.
{"material": "amorphous SiO₂/largely crystalline HfO₂ with an oxide layer of 50% Ge and 50% Sr, at 3.6×10¹⁴ cations/cm²", "family": "thinner and thicker dipole layers between amorphous silica and largely crystalline hafnia", "design": {"dopant": "Sr", "codopant": "Ge", "share": 50, "cations": 4}, "added_cations_1e14_per_cm2": {"Ge": 1.81, "Sr": 1.81}, "method": "Learned potentials made this structure. NEP89 quenched the two films, and PET-MAD relaxed them, and then, with every mass set to 25 u, melted the middle of the stack at 5000 K, held it at 3200 K for 4.5 ps, cooled it to 1400 K in 9 ps and then to 100 K, and relaxed it. r²SCAN at 500 eV (PAW, Γ point, dipole correction) then relaxed it for up to 12 steps, towards 0.12 eV/Å. Atoms tagged 0 stayed where the potentials put them, and those tagged 2 moved as one body. The undoped stacks' and crystalline oxides' values were calculated beforehand in the DFT code, with the same PAW files. A threshold shift is the vacuum step of a blank, which is the same stack with a layer of HfO₂, less this stack's. The blank's layer has as many cations as this one. What HSE06 adds to the blank is taken from a blank with eight. No cell was tested for whether bonds still join the silica to the hafnia.", "check_against_measurements": "At this dose the method failed its check. With La, Al and Y, mean shifts from the blank were 0.165 V off, where predicting no shift gives 0.166, though the three came out in the measured order. From the stack with no layer, which wasn't the check's zero, they were 0.05 V off. The measured values were interpolated or scaled from other doses, and the other elements and quantities are unchecked at this one. No measured shift was compared for Ge. Measured with Sr alone, in other stacks: the most negative of five caps of unknown dose (Kirsch et al., Applied Physics Letters, 2008), whose shifts were 0.25 to 0.6 V in size (Sivasubramani et al., VLSI Symposium 2007).", "limits": "There is no silicon channel, gate metal or fixed charge, and the layer was put at the interface by hand. The potentials have no explicit long-range electrostatics. PET-MAD's energies favour large dipoles more than r²SCAN's do, so it probably exaggerates differences between layers. The slab's free faces can set its gap. The melt's height is fixed by an assumed volume for each oxide, which the added thickness mostly repeats.", "note": "This is one small glass. Its step scatters from glass to glass by 0.6 to 1.2 V, depending on the layer, so only the mean of many is a prediction. A state's shares are as the DFT code divides it among the atoms, and another division would give other shares.", "zero_of_the_shifts": "The blank only adds HfO₂ to HfO₂, which should shift nothing, yet its vacuum step lies 0.21 ± 0.05 V from that of the stack with no layer, for an unknown cause. So the zero of these shifts is unsure by about that much, and those from the blank were mostly more negative than the measured ones.", "threshold_shift_of_all_cells_V": {"mean": -0.44, "standard_error": 0.072, "cells": 128, "mean_from_the_stack_with_no_layer": -0.226}, "r2SCAN": {"vacuum_step_hafnia_less_silica_eV": -0.476, "slab_gap_eV": 4.415, "highest_filled_state_shares": {"O": 0.95, "Si": 0.0, "Hf": 0.05, "Ge": 0.0, "Sr": 0.0}, "lowest_empty_state_shares": {"O": 0.64, "Si": 0.09, "Hf": 0.1, "Ge": 0.15, "Sr": 0.03}, "threshold_shift_V": -1.392, "largest_force_left_eV_per_angstrom": 0.119, "dopants": {"Ge": {"effective_coordination_number": 4.42, "oxygen_bond_angstrom": 1.792, "share_of_its_oxygens_on_Si": 0.14, "share_of_its_oxygens_on_Hf": 0.57}, "Sr": {"effective_coordination_number": 5.85, "oxygen_bond_angstrom": 2.582, "share_of_its_oxygens_on_Si": 0.46, "share_of_its_oxygens_on_Hf": 0.54}}, "Si_O_Si_bridges": 45, "oxygens_on_one_Si": 6, "O_O_bonds": 0}, "structure_from_the_learned_potentials": {"cell_angstrom": [10.5, 10.5, 28.0], "elements": "O O O O Si O O Si Si Si O O Si O O O O Si Si O O O O O Si Si O Si O O O O O Si Si Si O Si Si Si Si O O O O O O Si O O O O O O O O O O Si Si Si O O Si O O Si O O O Si O O O Hf O O Hf O O O Hf O O Hf O Hf Hf O O O O Hf Hf Hf O O O Hf Hf O O O O O O O Hf Hf Hf Hf O O Hf Hf O O O O Hf O O Hf Hf O Hf O Hf O O O Hf O O O O O O Hf O O O O O Ge O Sr O Ge O O O Sr O", "tags": "0100101111100111011011101001101010000000011100100110101000010000011011102121121212222122211211122112222222111111122211111211211212121212222212111111111111", "positions_angstrom": [[6.782, 2.084, 7.637], [10.162, 8.539, 10.515], [2.41, 1.189, 8.434], [6.141, 0.869, 5.397], [2.113, 6.724, 11.855], [6.708, 7.78, 6.666], [5.624, 7.341, 12.103], [10.427, 10.01, 11.221], [10.492, 5.272, 10.01], [6.785, 8.469, 12.306], [2.336, 3.107, 12.232], [4.824, 8.987, 5.518], [7.979, 6.825, 7.084], [4.97, 3.68, 12.748], [4.794, 6.232, 9.833], [1.219, 6.18, 10.621], [10.348, 5.186, 8.319], [2.53, 0.256, 9.772], [8.852, 7.636, 10.027], [9.706, 1.882, 8.04], [1.324, 0.323, 10.848], [10.003, 8.116, 14.858], [9.153, 6.096, 10.451], [5.014, 4.557, 7.834], [5.29, 10.293, 10.762], [10.426, 5.354, 6.704], [1.465, 5.712, 6.252], [0.651, 3.33, 12.432], [2.394, 9.256, 9.242], [2.702, 5.34, 8.529], [0.106, 3.917, 10.956], [10.083, 3.88, 6.147], [1.81, 9.486, 14.799], [9.359, 0.531, 8.874], [7.016, 2.098, 6.024], [4.957, 0.007, 6.125], [5.346, 5.989, 5.576], [6.513, 0.741, 8.494], [1.21, 9.049, 8.158], [5.143, 7.518, 6.185], [9.977, 2.309, 6.493], [7.697, 8.289, 10.954], [0.127, 9.674, 12.786], [0.29, 4.108, 13.818], [9.336, 6.486, 6.208], [7.905, 10.429, 8.513], [3.791, 0.473, 10.79], [2.366, 6.455, 7.402], [0.948, 1.643, 6.158], [5.966, 9.938, 12.186], [6.108, 0.964, 10.022], [7.331, 5.355, 7.273], [9.024, 0.782, 14.982], [8.602, 1.874, 5.684], [3.958, 3.836, 10.342], [1.222, 7.476, 7.948], [6.362, 3.542, 5.624], [3.753, 7.246, 7.048], [2.174, 0.802, 6.838], [4.667, 7.508, 10.795], [5.979, 4.816, 6.554], [10.334, 9.829, 8.433], [5.356, 10.391, 7.723], [4.13, 4.898, 9.15], [1.809, 9.721, 6.81], [5.131, 8.867, 10.004], [3.63, 4.055, 11.943], [3.577, 0.885, 6.018], [9.387, 0.564, 10.514], [3.162, 7.842, 11.321], [0.715, 8.632, 13.95], [8.545, 7.534, 8.403], [7.47, 5.615, 20.776], [5.893, 5.016, 15.135], [2.218, 6.734, 21.073], [3.865, 4.379, 16.872], [5.777, 6.887, 18.829], [9.22, 1.482, 21.074], [0.531, 1.044, 16.959], [7.468, 8.141, 20.584], [3.11, 5.532, 12.333], [3.968, 4.15, 22.173], [3.96, 2.893, 20.59], [5.718, 8.106, 22.536], [2.218, 1.485, 21.074], [3.898, 1.567, 16.997], [5.72, 6.732, 21.068], [3.967, 9.399, 22.171], [2.221, 5.3, 22.603], [2.038, 1.665, 15.048], [4.114, 9.612, 16.771], [0.465, 8.14, 20.587], [7.51, 8.019, 18.441], [2.33, 0.21, 16.52], [3.82, 2.987, 18.437], [5.721, 5.298, 22.596], [0.466, 2.891, 20.592], [5.951, 9.415, 18.492], [5.594, 0.463, 17.253], [5.719, 1.483, 21.073], [9.219, 2.855, 22.544], [2.216, 8.107, 22.542], [5.718, 0.047, 22.599], [2.219, 0.049, 22.6], [3.968, 0.368, 20.781], [7.468, 2.89, 20.589], [5.69, 1.673, 18.948], [5.66, 5.491, 17.11], [7.35, 3.124, 18.49], [2.326, 5.664, 17.384], [3.983, 8.323, 18.335], [0.628, 6.617, 16.912], [1.955, 9.238, 17.998], [0.468, 9.396, 22.171], [7.469, 9.395, 22.17], [9.219, 0.045, 22.601], [0.006, 3.545, 16.566], [2.289, 6.908, 18.958], [7.764, 3.178, 14.312], [0.502, 2.552, 18.316], [1.976, 4.085, 18.531], [7.469, 0.366, 20.782], [0.154, 2.182, 15.039], [8.276, 8.95, 15.495], [9.218, 8.104, 22.539], [0.319, 8.044, 18.289], [7.63, 4.758, 17.409], [7.47, 4.149, 22.169], [9.144, 2.117, 18.943], [9.218, 5.298, 22.598], [3.973, 6.872, 16.979], [0.469, 4.147, 22.176], [2.236, 1.606, 18.97], [5.718, 2.858, 22.541], [5.67, 1.862, 14.615], [0.469, 0.364, 20.781], [0.471, 5.613, 20.783], [2.217, 2.857, 22.546], [9.221, 6.732, 21.069], [3.96, 8.143, 20.587], [9.183, 6.956, 19.005], [3.968, 5.617, 20.782], [0.252, 1.838, 12.896], [7.313, 7.451, 16.482], [7.418, 1.53, 15.144], [9.149, 9.045, 17.5], [9.229, 5.397, 15.58], [6.782, 10.31, 15.691], [5.974, 3.572, 14.21], [1.321, 7.361, 13.105], [7.121, 1.969, 16.867], [7.574, 8.422, 13.667], [2.584, 0.704, 13.036], [5.541, 4.157, 18.659]]}, "structure_after_r2SCAN": {"cell_angstrom": [10.5, 10.5, 28.0], "elements": "O O O O Si O O Si Si Si O O Si O O O O Si Si O O O O O Si Si O Si O O O O O Si Si Si O Si Si Si Si O O O O O O Si O O O O O O O O O O Si Si Si O O Si O O Si O O O Si O O O Hf O O Hf O O O Hf O O Hf O Hf Hf O O O O Hf Hf Hf O O O Hf Hf O O O O O O O Hf Hf Hf Hf O O Hf Hf O O O O Hf O O Hf Hf O Hf O Hf O O O Hf O O O O O O Hf O O O O O Ge O Sr O Ge O O O Sr O", "tags": "0100101111100111011011101001101010000000011100100110101000010000011011102121121212222122211211122112222222111111122211111211211212121212222212111111111111", "positions_angstrom": [[6.782, 2.084, 7.637], [10.098, 8.576, 10.512], [2.41, 1.189, 8.434], [6.141, 0.869, 5.397], [1.984, 6.601, 11.847], [6.708, 7.78, 6.666], [5.522, 7.322, 12.095], [10.363, 10.06, 11.261], [10.344, 5.216, 9.984], [6.744, 8.388, 12.213], [1.944, 3.018, 12.05], [4.824, 8.987, 5.518], [7.979, 6.825, 7.084], [4.522, 3.237, 12.55], [4.805, 6.187, 9.862], [1.121, 6.004, 10.624], [10.348, 5.186, 8.319], [2.494, 0.261, 9.809], [8.823, 7.66, 10.016], [9.706, 1.882, 8.04], [1.316, 0.277, 10.918], [9.955, 8.173, 14.934], [9.07, 6.113, 10.446], [5.014, 4.557, 7.834], [5.25, 10.274, 10.771], [10.426, 5.354, 6.704], [1.465, 5.712, 6.252], [0.262, 3.159, 12.261], [2.381, 9.268, 9.249], [2.702, 5.34, 8.529], [-0.223, 3.8, 10.803], [10.083, 3.88, 6.147], [1.758, 9.394, 14.574], [9.359, 0.531, 8.874], [7.016, 2.098, 6.024], [4.957, 0.007, 6.125], [5.346, 5.989, 5.576], [6.513, 0.741, 8.494], [1.21, 9.049, 8.158], [5.143, 7.518, 6.185], [9.977, 2.309, 6.493], [7.568, 8.28, 10.811], [-0.105, 9.586, 12.786], [-0.18, 3.881, 13.643], [9.336, 6.486, 6.208], [7.905, 10.429, 8.513], [3.765, 0.482, 10.82], [2.366, 6.455, 7.402], [0.948, 1.643, 6.158], [5.979, 9.894, 12.169], [6.081, 0.931, 10.018], [7.331, 5.355, 7.273], [8.501, 0.373, 14.671], [8.602, 1.874, 5.684], [3.764, 3.782, 10.238], [1.222, 7.476, 7.948], [6.362, 3.542, 5.624], [3.753, 7.246, 7.048], [2.174, 0.802, 6.838], [4.568, 7.474, 10.797], [5.979, 4.816, 6.554], [10.334, 9.829, 8.433], [5.356, 10.391, 7.723], [4.13, 4.898, 9.15], [1.809, 9.721, 6.81], [5.004, 8.852, 10.024], [3.278, 3.907, 11.797], [3.577, 0.885, 6.018], [9.356, 0.592, 10.488], [3.04, 7.695, 11.284], [0.579, 8.559, 13.865], [8.545, 7.534, 8.403], [6.853, 5.071, 20.392], [5.445, 4.627, 14.837], [1.601, 6.19, 20.689], [3.275, 3.874, 16.479], [5.161, 6.386, 18.421], [8.603, 0.939, 20.69], [-0.149, 0.575, 16.594], [6.851, 7.597, 20.2], [2.956, 5.387, 12.344], [3.351, 3.607, 21.789], [3.343, 2.35, 20.206], [5.101, 7.563, 22.152], [1.601, 0.942, 20.69], [3.468, 1.129, 16.596], [5.103, 6.189, 20.684], [3.35, 8.856, 21.787], [1.604, 4.756, 22.219], [1.485, 1.515, 14.986], [3.537, 9.179, 16.578], [-0.152, 7.597, 20.203], [6.97, 7.499, 18.059], [1.792, -0.096, 16.436], [3.231, 2.5, 18.054], [5.104, 4.755, 22.213], [-0.151, 2.348, 20.208], [5.434, 8.888, 18.171], [5.094, -0.077, 16.957], [5.102, 0.939, 20.689], [8.602, 2.312, 22.161], [1.599, 7.564, 22.158], [5.101, -0.497, 22.216], [1.602, -0.495, 22.217], [3.351, -0.176, 20.397], [6.851, 2.347, 20.205], [5.119, 1.171, 18.592], [4.999, 4.989, 16.812], [6.745, 2.649, 18.146], [1.678, 5.144, 16.972], [3.381, 7.793, 17.995], [-0.009, 6.105, 16.567], [1.374, 8.758, 17.719], [-0.149, 8.852, 21.788], [6.852, 8.852, 21.786], [8.602, -0.498, 22.217], [-0.699, 3.125, 16.301], [1.669, 6.367, 18.569], [7.286, 2.706, 14.04], [-0.151, 2.071, 17.953], [1.388, 3.566, 18.149], [6.852, -0.178, 20.399], [-0.397, 1.835, 14.747], [8.069, 8.738, 15.342], [8.601, 7.56, 22.155], [-0.241, 7.539, 17.97], [6.983, 4.328, 17.13], [6.853, 3.605, 21.785], [8.514, 1.606, 18.574], [8.6, 4.754, 22.215], [3.327, 6.377, 16.597], [-0.148, 3.604, 21.792], [1.65, 1.046, 18.474], [5.1, 2.315, 22.157], [5.145, 1.444, 14.259], [-0.148, -0.179, 20.398], [-0.146, 5.069, 20.399], [1.6, 2.314, 22.162], [8.604, 6.188, 20.686], [3.343, 7.599, 20.203], [8.607, 6.411, 18.626], [3.351, 5.073, 20.398], [-0.152, 1.65, 12.643], [7.032, 7.107, 16.09], [6.867, 1.041, 14.822], [8.615, 8.696, 17.409], [8.534, 5.01, 15.325], [6.295, 9.841, 15.366], [5.555, 3.166, 13.961], [1.134, 7.248, 13.046], [6.534, 1.535, 16.508], [7.642, 8.149, 13.472], [2.796, 0.829, 13.222], [4.908, 3.656, 18.338]]}, "run_times": ["melt and quench of 2 cells with the learned potential PET-MAD, 64 runs (154 atoms): 1,842 to 5,367 s each on 4 vCPUs (AMD EPYC, Intel Xeon).", "r²SCAN relaxation, 128 runs (154 atoms): 109 to 813 s each on 16 vCPUs (AMD EPYC, Intel Xeon).", "HSE06 single point, 4 runs (154 atoms): 447 to 645 s each on 16 vCPUs (AMD EPYC)."]}